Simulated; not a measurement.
{"material": "amorphous SiO₂/largely crystalline HfO₂ with an oxide layer of 75% Al and 25% Ho", "family": "dipole layers between amorphous silica and largely crystalline hafnia", "design": {"dopant": "Al", "codopant": "Ho", "share": 25}, "added_cations_1e14_per_cm2": {"Al": 5.44, "Ho": 1.81}, "method": "Learned potentials made this structure. NEP89 quenched the two films, and PET-MAD relaxed them, and then, with every mass set to 25 u, melted the middle of the stack at 5000 K, held it at 3200 K for 4.5 ps, cooled it to 1400 K in 9 ps and then to 100 K, and relaxed it. r²SCAN in our DFT code at 500 eV (PAW, Γ point, dipole correction) then relaxed it for up to 12 steps, towards 0.12 eV/Å. Atoms tagged 0 stayed where the potentials put them, and those tagged 2 moved as one body. The undoped stacks' and crystalline oxides' values were calculated beforehand in our DFT code, with the same PAW files. A threshold shift is the vacuum step of a blank, which is the same stack with a layer of HfO₂, less this stack's. The learned potential is poor for open 4f shells, so it melted Y in place of Ho, and only the DFT relaxation tells the two apart. There Ho is trivalent, with its 4f electrons held in the core, so their levels are left out of the gap.", "check_against_measurements": "This method missed its check: for six elements, differences between mean shifts were 0.32 V off, where 0.25 was allowed and predicting no change gives 0.44. That supports a large change's direction, and not its size. The other quantities are unchecked. Measured with Al alone, in other stacks: +40 mV for each 10¹⁴/cm² (Suarez-Segovia et al., IEEE Electron Device Letters), and +0.12 V for 0.56 nm of its oxide (Zheng et al., IEEE Transactions on Electron Devices, 2022). No measured shift was compared for Ho.", "limits": "There is no silicon channel, gate metal or fixed charge, and the layer was put at the interface by hand. The potentials have no explicit long-range electrostatics. PET-MAD's energies favour large dipoles more than r²SCAN's do, so it probably exaggerates differences between layers. The slab's free faces can set its gap. The melt's height is fixed by an assumed volume for each oxide, which the added thickness mostly repeats.", "note": "This is one small glass. Its step scatters from glass to glass by 0.6 to 1.2 V, depending on the layer, so only the mean of many is a prediction. A state's shares are as our DFT code divides it among the atoms, and another division would give other shares.", "caution": "Some of these results are doubtful; see the notes after them.", "zero_of_the_shifts": "The blank only adds HfO₂ to HfO₂, which should shift nothing, yet its vacuum step lies 0.26 ± 0.05 V from that of the stack with no layer, for an unknown cause. So the zero of these shifts is unsure by about that much, and those from the blank were mostly more negative than the measured ones.", "threshold_shift_of_all_cells_V": {"mean": 0.084, "standard_error": 0.072, "cells": 127, "mean_from_the_stack_with_no_layer": 0.348}, "r2SCAN": {"vacuum_step_hafnia_less_silica_eV": -0.872, "slab_gap_eV": 4.28, "highest_filled_state_shares": {"O": 0.94, "Si": 0.0, "Hf": 0.02, "Al": 0.02, "Ho": 0.02}, "lowest_empty_state_shares": {"O": 0.39, "Si": 0.0, "Hf": 0.61, "Al": 0.0, "Ho": 0.0}, "threshold_shift_V": -0.524, "largest_force_left_eV_per_angstrom": 0.084, "dopants": {"Al": {"effective_coordination_number": 3.94, "oxygen_bond_angstrom": 1.766, "share_of_its_oxygens_on_Si": 0.42, "share_of_its_oxygens_on_Hf": 0.47}, "Ho": {"effective_coordination_number": 5.33, "oxygen_bond_angstrom": 2.247, "share_of_its_oxygens_on_Si": 0.11, "share_of_its_oxygens_on_Hf": 0.78}}, "Si_O_Si_bridges": 44, "oxygens_on_one_Si": 8, "O_O_bonds": 0}, "structure_from_the_learned_potentials": {"cell_angstrom": [10.5, 10.5, 29.0], "elements": "O O Si O Si O O O O O Si Si O O O O O O O Si O O Si O O O O O Si O O O O Si O Si O Si O O Si O O O Si O O O Si O Si Si Si Si Si O O O O O O O O O Si Si Si Si O Si O Si O O O Hf O O O O O O O Hf Hf O O O O O Hf Hf O O O O O O Hf Hf O O Hf O Hf O O Hf Hf O Hf Hf O O Hf O Hf O O Hf O O O O O O Hf O Hf O O Hf O O O Hf O Hf Hf O O Hf Hf O Al O O O O Al O O Ho Al O O O Al O Al O Al Ho O", "tags": "11101100100001111100010011001010101110101001101101000000001100000111111121221212111222211121221111211111122112211222122221212222112211121122211211111111111111111111", "positions_angstrom": [[0.91, 5.697, 12.502], [10.314, 3.968, 9.59], [1.984, 0.544, 9.684], [2.556, 7.418, 8.89], [10.492, 2.764, 10.684], [7.272, 1.385, 13.309], [2.048, 0.667, 8.063], [3.734, 3.728, 6.13], [1.439, 9.574, 10.026], [0.396, 8.59, 7.846], [4.088, 7.032, 8.54], [5.14, 9.681, 7.011], [4.251, 5.845, 7.453], [3.056, 0.687, 13.531], [5.132, 10.155, 12.193], [6.653, 3.585, 12.342], [5.502, 5.518, 14.675], [2.634, 7.237, 11.581], [7.866, 5.01, 7.741], [4.957, 4.532, 6.814], [5.914, 10.472, 8.213], [8.274, 10.467, 9.445], [1.022, 4.642, 8.704], [4.654, 8.32, 7.75], [6.558, 1.534, 10.651], [6.334, 8.841, 10.303], [7.579, 8.41, 8.041], [7.849, 2.363, 8.48], [10.483, 4.401, 12.929], [9.134, 9.117, 5.969], [9.119, 4.595, 12.08], [1.551, 3.405, 7.792], [7.275, 4.481, 10.064], [1.189, 8.236, 9.194], [7.388, 8.787, 12.713], [6.95, 5.57, 14.102], [5.062, 7.653, 12.316], [7.139, 3.821, 8.56], [1.943, 5.155, 9.963], [9.204, 5.132, 5.598], [1.422, 6.281, 11.056], [6.347, 9.361, 5.936], [3.873, 10.435, 6.338], [0.391, 7.217, 10.214], [6.049, 8.861, 11.902], [7.524, 7.031, 5.854], [4.032, 5.235, 12.332], [0.941, 1.661, 10.076], [2.306, 0.413, 6.48], [3.268, 0.726, 10.668], [7.704, 5.474, 6.192], [7.001, 9.549, 9.036], [0.225, 5.644, 5.985], [2.143, 3.384, 6.25], [7.676, 8.526, 6.416], [5.615, 3.677, 8.031], [6.231, 4.824, 5.786], [2.024, 1.841, 5.746], [4.683, 6.535, 9.966], [9.038, 2.094, 10.87], [0.423, 7.21, 5.529], [0.58, 5.734, 7.579], [1.295, 9.807, 5.814], [1.266, 4.502, 5.421], [0.193, 8.676, 6.254], [4.166, 6.601, 11.522], [7.576, 4.67, 11.621], [7.967, 1.485, 9.845], [7.11, 5.95, 12.514], [6.342, 2.016, 12.178], [4.733, 2.084, 12.495], [3.897, 0.687, 12.17], [9.111, 6.909, 21.744], [0.445, 0.39, 20.0], [7.362, 9.662, 23.518], [5.614, 8.373, 23.138], [0.258, 5.767, 19.801], [2.116, 4.389, 21.555], [5.139, 5.953, 17.693], [3.865, 1.979, 23.577], [10.372, 4.508, 17.545], [8.154, 1.612, 15.956], [2.748, 3.348, 17.933], [9.118, 3.131, 23.143], [0.363, 0.545, 22.044], [5.619, 4.381, 21.558], [0.367, 1.979, 23.572], [0.529, 3.206, 19.798], [2.121, 0.354, 17.95], [7.483, 5.228, 19.89], [9.112, 8.374, 23.137], [9.14, 10.361, 19.441], [3.859, 9.664, 23.512], [7.363, 7.222, 23.565], [7.848, 3.928, 17.488], [0.369, 8.605, 18.83], [2.146, 6.066, 17.876], [5.6, 0.48, 17.83], [7.363, 5.79, 22.038], [7.151, 1.968, 17.737], [3.806, 0.476, 19.863], [3.239, 1.211, 16.047], [7.398, 8.206, 16.896], [8.574, 10.019, 17.575], [2.06, 9.604, 19.438], [3.86, 7.224, 23.564], [3.863, 4.419, 23.51], [1.985, 4.508, 19.423], [0.238, 6.8, 18.007], [0.359, 9.665, 23.509], [3.862, 5.792, 22.038], [5.534, 9.656, 19.393], [3.833, 5.294, 19.984], [7.367, 1.977, 23.579], [3.864, 0.545, 22.05], [0.365, 4.42, 23.506], [3.915, 7.33, 16.932], [5.617, 9.632, 21.56], [2.114, 6.912, 21.74], [5.618, 3.128, 23.145], [2.116, 1.66, 21.756], [5.545, 2.278, 15.342], [5.613, 6.906, 21.748], [7.226, 0.308, 19.969], [2.111, 9.635, 21.554], [9.116, 4.384, 21.555], [2.116, 3.131, 23.14], [5.616, 1.656, 21.763], [3.806, 1.605, 17.969], [5.48, 2.925, 18.55], [9.114, 1.66, 21.759], [7.365, 0.543, 22.051], [0.337, 0.26, 15.72], [5.537, 8.22, 16.282], [6.848, 8.364, 18.801], [2.112, 8.376, 23.134], [2.434, 8.752, 16.025], [5.647, 4.829, 19.194], [0.362, 5.794, 22.033], [7.368, 4.418, 23.513], [9.107, 9.635, 21.558], [9.289, 3.955, 19.34], [9.007, 5.085, 16.118], [0.364, 7.224, 23.56], [1.957, 10.462, 16.197], [8.769, 1.953, 18.924], [3.021, 6.156, 15.177], [8.286, 9.239, 15.306], [3.755, 8.539, 18.731], [7.149, 2.404, 14.715], [8.706, 6.694, 17.418], [7.717, 4.179, 14.677], [1.397, 7.624, 14.391], [3.943, 1.962, 14.584], [0.621, 3.136, 12.141], [3.172, 3.58, 14.582], [10.151, 8.123, 13.489], [3.966, 5.063, 14.067], [0.299, 6.448, 15.952], [9.163, 0.118, 15.961], [7.922, 6.678, 14.867], [8.512, 8.241, 13.87], [1.781, 4.483, 16.096], [10.427, 4.305, 14.546]]}, "structure_after_r2SCAN": {"cell_angstrom": [10.5, 10.5, 29.0], "elements": "O O Si O Si O O O O O Si Si O O O O O O O Si O O Si O O O O O Si O O O O Si O Si O Si O O Si O O O Si O O O Si O Si Si Si Si Si O O O O O O O O O Si Si Si Si O Si O Si O O O Hf O O O O O O O Hf Hf O O O O O Hf Hf O O O O O O Hf Hf O O Hf O Hf O O Hf Hf O Hf Hf O O Hf O Hf O O Hf O O O O O O Hf O Hf O O Hf O O O Hf O Hf Hf O O Hf Hf O Al O O O O Al O O Ho Al O O O Al O Al O Al Ho O", "tags": "11101100100001111100010011001010101110101001101101000000001100000111111121221212111222211121221111211111122112211222122221212222112211121122211211111111111111111111", "positions_angstrom": [[0.857, 5.716, 12.48], [10.299, 3.97, 9.572], [1.925, 0.557, 9.666], [2.556, 7.418, 8.89], [10.437, 2.764, 10.67], [7.173, 1.49, 13.279], [2.048, 0.667, 8.063], [3.734, 3.728, 6.13], [1.454, 9.567, 10.034], [0.396, 8.59, 7.846], [4.088, 7.032, 8.54], [5.14, 9.681, 7.011], [4.251, 5.845, 7.453], [2.916, 0.792, 13.413], [5.02, 10.212, 12.114], [6.544, 3.673, 12.272], [5.428, 5.695, 14.589], [2.594, 7.263, 11.573], [7.866, 5.01, 7.741], [4.957, 4.532, 6.814], [5.914, 10.472, 8.213], [8.249, 10.477, 9.482], [1.022, 4.642, 8.704], [4.654, 8.32, 7.75], [6.495, 1.581, 10.62], [6.286, 8.851, 10.278], [7.579, 8.41, 8.041], [7.849, 2.363, 8.48], [10.43, 4.418, 12.9], [9.134, 9.117, 5.969], [9.06, 4.615, 12.068], [1.551, 3.405, 7.792], [7.276, 4.507, 10.033], [1.189, 8.236, 9.194], [7.313, 8.937, 12.674], [6.873, 5.715, 14.01], [5.007, 7.717, 12.303], [7.139, 3.821, 8.56], [1.93, 5.16, 9.967], [9.204, 5.132, 5.598], [1.394, 6.291, 11.046], [6.347, 9.361, 5.936], [3.873, 10.435, 6.338], [0.369, 7.218, 10.19], [5.972, 8.935, 11.869], [7.524, 7.031, 5.854], [4.0, 5.275, 12.284], [0.814, 1.611, 10.046], [2.306, 0.413, 6.48], [3.223, 0.838, 10.583], [7.704, 5.474, 6.192], [7.001, 9.549, 9.036], [0.225, 5.644, 5.985], [2.143, 3.384, 6.25], [7.676, 8.526, 6.416], [5.615, 3.677, 8.031], [6.231, 4.824, 5.786], [2.024, 1.841, 5.746], [4.68, 6.554, 9.965], [8.972, 2.13, 10.888], [0.423, 7.21, 5.529], [0.58, 5.734, 7.579], [1.295, 9.807, 5.814], [1.266, 4.502, 5.421], [0.193, 8.676, 6.254], [4.136, 6.648, 11.505], [7.528, 4.726, 11.588], [7.924, 1.499, 9.856], [7.062, 6.044, 12.412], [6.256, 2.099, 12.132], [4.644, 2.152, 12.441], [3.806, 0.761, 12.093], [9.009, 7.134, 21.556], [0.362, 0.584, 19.815], [7.259, 9.887, 23.33], [5.512, 8.598, 22.95], [0.17, 5.992, 19.626], [2.014, 4.614, 21.366], [5.075, 6.143, 17.535], [3.763, 2.204, 23.388], [10.317, 4.704, 17.416], [8.031, 1.766, 15.868], [2.674, 3.544, 17.77], [9.016, 3.355, 22.954], [0.261, 0.77, 21.855], [5.517, 4.606, 21.369], [0.265, 2.204, 23.383], [0.454, 3.421, 19.655], [2.039, 0.534, 17.764], [7.378, 5.44, 19.71], [9.01, 8.599, 22.948], [9.056, 10.562, 19.282], [3.756, 9.888, 23.324], [7.26, 7.446, 23.376], [7.8, 4.066, 17.374], [0.304, 8.806, 18.617], [2.063, 6.266, 17.701], [5.497, 0.634, 17.64], [7.261, 6.015, 21.85], [7.082, 2.07, 17.697], [3.712, 0.687, 19.673], [3.14, 1.354, 15.876], [7.31, 8.38, 16.774], [8.448, 10.226, 17.432], [1.969, 9.81, 19.258], [3.758, 7.448, 23.376], [3.761, 4.644, 23.322], [1.897, 4.723, 19.249], [0.154, 6.998, 17.826], [0.257, 9.889, 23.32], [3.76, 6.017, 21.85], [5.43, 9.839, 19.213], [3.742, 5.514, 19.801], [7.265, 2.202, 23.391], [3.762, 0.77, 21.862], [0.263, 4.645, 23.317], [3.831, 7.508, 16.789], [5.515, 9.857, 21.371], [2.012, 7.137, 21.552], [5.516, 3.352, 22.956], [2.014, 1.884, 21.568], [5.395, 2.487, 15.202], [5.511, 7.13, 21.56], [7.102, 0.598, 19.742], [2.009, 9.86, 21.366], [9.013, 4.609, 21.366], [2.014, 3.356, 22.952], [5.514, 1.881, 21.574], [3.729, 1.793, 17.768], [5.414, 3.086, 18.406], [9.012, 1.885, 21.57], [7.263, 0.767, 21.863], [0.23, 0.396, 15.565], [5.451, 8.433, 16.167], [6.811, 8.582, 18.691], [2.01, 8.6, 22.945], [2.327, 8.897, 15.864], [5.556, 4.998, 19.034], [0.26, 6.019, 21.844], [7.266, 4.643, 23.324], [9.005, 9.86, 21.369], [9.214, 4.142, 19.191], [8.918, 5.219, 16.011], [0.262, 7.449, 23.372], [1.858, 10.611, 16.022], [8.758, 2.132, 18.795], [2.948, 6.299, 15.064], [8.256, 9.361, 15.194], [3.672, 8.722, 18.572], [7.019, 2.564, 14.652], [8.635, 6.873, 17.272], [7.615, 4.32, 14.584], [1.332, 7.734, 14.25], [3.823, 2.118, 14.425], [0.573, 3.151, 12.116], [3.032, 3.721, 14.472], [10.094, 8.217, 13.324], [3.9, 5.171, 14.017], [0.229, 6.591, 15.769], [9.058, 0.292, 15.821], [7.854, 6.819, 14.75], [8.478, 8.357, 13.769], [1.691, 4.668, 15.989], [10.348, 4.337, 14.511]]}, "notes_on_the_results": {"known_limit": "Where our DFT code holds a lanthanide's 4f shell in the core, it uses pslibrary's PAW files with an added f projector. That projector was set by agreement with VASP, so a repeat in VASP isn't wholly independent. "}, "run_times": ["melt and quench of 2 cells with the learned potential PET-MAD, 64 runs (164 atoms): 3,241 to 6,886 s each on 4 vCPUs (AMD EPYC, Intel Xeon).", "r²SCAN relaxation in our DFT code, 128 runs (164 atoms): 120 to 968 s each on 16 vCPUs (AMD EPYC, Intel Xeon).", "HSE06 single point in our DFT code, 4 runs (164 atoms): 566 to 756 s each on 16 vCPUs (AMD EPYC, Intel Xeon)."]}